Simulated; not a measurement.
{"formula": "MgNbRh2", "space_group": "Fm-3m", "property": "plasma frequency and Fermi velocity", "method": {"name": "r²SCAN", "program": "The DFT code and BoltzTraP2 26.3.1", "known_error": "In our tests on 28 metals, its plasma frequencies missed the measured ones by 13% in the median and were mostly too high, most of all in the magnets Fe and FeSn, at 1.7 and 2.6 times the measured."}, "notes": ["BoltzTraP2 interpolated the bands from 120 irreducible k-points. The sums over the Fermi surface are at 300 K, without spin–orbit coupling. The plasma frequency is Drude's, unscreened. All electrons are taken to have one mean free path λ, which isn't calculated. Correlations that make electrons heavier are left out."], "caution": "The crystal's structure or ground state is in some doubt; see the notes after the results.", "values": {"plasma_frequency_eV": 3.62, "rms_fermi_velocity_1e5_m_per_s": 3.15, "resistivity_times_mean_free_path_1e-16_ohm_m2": 12.7}, "structure": {"cell": {"a": 6.258}, "sites": [["Mg", "4a", 0, 0, 0], ["Nb", "4b", 0.5, 0.5, 0.5], ["Rh", "8c", 0.25, 0.25, 0.25]], "relaxed_in": "r²SCAN", "starting_structure": "a calculated one from the Open Quantum Materials Database"}, "ground_state": {"method": "r²SCAN", "program": "dft", "energy_above_hull_meV_per_atom": 28, "magnetic_order": "none"}, "notes_on_the_results": {"notes": ["On their own k-mesh, these sums have 0.77 states per eV and atom at the Fermi level.", "The remaining notes are on the crystal's structure and ground state.", "Another structure of this formula, one from OQMD in space group I4/mmm, lies 14 meV per atom below the crystal."]}, "run_times": {"this_property": ["r²SCAN single point with band energies, 3 runs (4 atoms, 9×9×9 k-mesh): from 7 s (bands at 56 k-points) to 11 s (bands at 320 k-points) on 4 vCPUs (AMD EPYC), summing to 25 s.", "BoltzTraP2, band interpolation and Boltzmann transport, 2 runs (4 atoms): 3 s (4 bands, 56 irreducible k-points) and 4 s (5 bands, 120 irreducible k-points) on 4 vCPUs (AMD EPYC).", "Together these used 2.1 vCPU-minutes."]}}